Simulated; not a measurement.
{"reaction": "GaH2(NEtMe) → GaH(NEtMe) + H", "what": "Loss of H from (ethylmethylamido)dihydridogallium as a radical, in the gas", "ligands": {"NEtMe": "ethylmethylamido"}, "about": "Each species is calculated as one uncharged molecule in vacuum, in its lowest form found, whatever its form in a real solid, liquid or vapour. Molecules are chosen to fill series, and some have never been made.", "series": ["Loss of H from MH2(NEtMe) as a radical, in the gas", "Loss of X from Ga(NEtMe)X2 as a radical, in the gas", "Loss of H from GaH2Z as a radical, in the gas"], "method": {"program": "The DFT code, in Gaussian basis sets, with all electrons and scalar relativity (X2C).", "structures": "Shapes, conformers and spins were searched with the learned potential OrbMol-v2. The lowest few of each spin were then relaxed in PBE0-D3(BJ), which also gave the harmonic vibrations. That used x2c-TZVPPall on C and H, and the energies' basis on other atoms.", "energies": "Single points on those structures, each with a search for lower electronic states, in x2c-TZVPPall (quadruple zeta from K on) with added diffuse functions, and with no counterpoise correction. Open shells are unrestricted, and so is a singlet where that lowers it. Each species has the spin that is lowest in ωB97M-V, which is the main method. ωB97M(2) is a double hybrid.", "CCSD(T)": "On restricted Hartree–Fock orbitals, in x2c-TZVPPall, plus MP2's change on going to x2c-QZVPPall with added diffuse functions. Hf to Hg instead have cc-pwCVTZ-PP and cc-pwCVQZ-PP, with core potentials. The valence is correlated, with any shells just under it, and the rest is frozen. It isn't extrapolated to a complete basis.", "thermal_terms": "An ideal gas at 1 bar, of rigid rotors with PBE0-D3(BJ)'s unscaled harmonic vibrations. The entropy of modes under about 100 cm⁻¹ is damped by Grimme's formula. Only one conformer counts, so entropies and free energies of floppy molecules are rough. All the methods share these terms, and the spin–orbit shift.", "charges_and_bond_orders": "Intrinsic charges and spin populations come from the DFT code's own form of intrinsic atomic orbitals, and bond orders are Wiberg–Mayer indices in similar orbitals.", "spin_orbit_coupling": "Only degenerate radicals' first-order lowering is counted, from their PBE0 orbitals, or for a free atom from the DFT code's built-in PBE atom."}, "check_against_measurements": "This reaction counts as unchecked, as the check had too few cases like it. On 36 measured main-group bond enthalpies (nearly all to H, halogens or alkyls, and none of them to Ga or In), ωB97M-V is off by a mean of 10 kJ/mol (3.1%), and passes the marks that were set beforehand.", "check_of_the_search": "Of 139 random reactions that were searched again, with 2.5 times the effort and other random starts, 0 of 263 species and 2 of 32 saddles came out over 4 kJ/mol lower. The largest fall in a barrier was 41 kJ/mol (13%). The reaction enthalpies moved by a mean of 0.1 kJ/mol (0.04%). That leaves out 1 whose repeat hadn't ended.", "products_less_reactants": {"enthalpy_at_298_K_kJ_per_mol": {"ωB97M-V": 342.9, "PBE0-D3(BJ)": 328.0, "r²SCAN-D4": 330.2, "ωB97M(2)": 344.4, "CCSD(T)": 347.3}, "agreement": "The 5 values agree on its sign. They span 19 kJ/mol, or 6% of ωB97M-V's.", "its_parts_kJ_per_mol": {"ωB97M-V electronic energy": 359.6, "spin–orbit shift": 0.0, "PBE0-D3(BJ) zero-point energy": -22.2, "heating to 298 K": 5.5}, "PBE0-D3(BJ)_entropy_at_298_K_J_per_mol_K": 111, "ωB97M-V_Gibbs_energy_at_1_bar_kJ_per_mol": {"298 K": 310, "500 K": 286, "700 K": 263}, "D3(BJ)_dispersion's_part_of_PBE0's_value_kJ_per_mol": 0.5}, "the_broken_bond_in_PBE0-D3(BJ)": {"ligand": "H", "distances_Å": {"Ga–H": 1.547}, "bond_order": 0.94, "relaxed_force_constant_N_per_m": 232, "ligand's_intrinsic_charge_e": -0.15, "ligand's_Bader_charge_e": -0.39, "electronic_energy_to_part_the_unrelaxed_fragments_kJ_per_mol": 346, "their_relaxation_afterwards_kJ_per_mol": {"the rest": -2, "the ligand": 0}}, "ceilings_on_the_rate": {"method": "A rough ceiling, as no path was searched: the equilibrium constant, times the rate at which the two products would rejoin if every collision of hard spheres 5 Å across did so, and at most kT/h. A barrier to rejoining, a change of spin or the need to line up makes the real rate lower, perhaps by powers of ten. It's the forward rate alone, in the high-pressure limit, so a small molecule at a reactor's pressure can be far slower, and a surface far faster. The rates aren't checked against measurements, and an error of 10 kJ/mol changes one 8-fold at 300 °C. The methods share their entropies, whose error can be tenfold too, and isn't in the spread.", "200 °C": {"log10_of_the_rate_per_s": {"ωB97M-V": -21.4, "PBE0-D3(BJ)": -19.8, "r²SCAN-D4": -20.0, "ωB97M(2)": -21.6, "CCSD(T)": -21.9}, "spread_across_methods_in_powers_of_ten": 2.1, "in_ωB97M-V": {"set_by": "the products' parting", "ΔH_kJ_per_mol": 345, "log10_of_the_prefactor_of_exp(−ΔH/RT)_per_s": 16.7}}, "300 °C": {"log10_of_the_rate_per_s": {"ωB97M-V": -14.8, "PBE0-D3(BJ)": -13.4, "r²SCAN-D4": -13.6, "ωB97M(2)": -14.9, "CCSD(T)": -15.2}, "spread_across_methods_in_powers_of_ten": 1.8, "in_ωB97M-V": {"set_by": "the products' parting", "ΔH_kJ_per_mol": 345, "log10_of_the_prefactor_of_exp(−ΔH/RT)_per_s": 16.7}}, "400 °C": {"log10_of_the_rate_per_s": {"ωB97M-V": -10.1, "PBE0-D3(BJ)": -9.0, "r²SCAN-D4": -9.1, "ωB97M(2)": -10.2, "CCSD(T)": -10.5}, "spread_across_methods_in_powers_of_ten": 1.5, "in_ωB97M-V": {"set_by": "the products' parting", "ΔH_kJ_per_mol": 346, "log10_of_the_prefactor_of_exp(−ΔH/RT)_per_s": 16.7}}}, "species": [{"species": "GaH2(NEtMe)", "name": "(ethylmethylamido)dihydridogallium", "formula": "C3H10GaN", "spin": "singlet", "starts_relaxed": {"by the learned potential": 32, "by DFT, until clearly higher": 2}, "in_PBE0-D3(BJ)": {"bonds_to_the_centre": [{"ligand": "H", "count": 2, "distances_Å": {"Ga–H": 1.546}, "bond_order": 0.94, "relaxed_force_constant_N_per_m": 233, "ligand's_intrinsic_charge_e": -0.15}, {"ligand": "NEtMe", "count": 1, "distances_Å": {"Ga–N": 1.811}, "bond_order": 1.08, "relaxed_force_constant_N_per_m": 374, "ligand's_intrinsic_charge_e": -0.26}], "angles_degrees": {"H–Ga–H": [128], "H–Ga–N": [116]}, "centre's_charge_e": {"intrinsic": 0.56, "Bader": 1.29}, "dipole_moment_D": 0.78, "highest_filled_level_eV": -6.33, "orbital_gap_eV": 5.43, "zero_point_energy_kJ_per_mol": 326.2, "entropy_at_298_K_J_per_mol_K": 364, "strongest_harmonic_infrared_bands_[cm⁻¹,km/mol]": [[592, 73], [728, 139], [1235, 68], [2008, 290], [2987, 98]], "atoms_Å": "Ga 0.000 0.000 0.000; H -0.197 0.045 -1.533; H -0.622 -0.989 1.013; C 2.806 0.999 2.488; C 1.374 1.355 2.115; N 1.087 1.267 0.700; C 1.732 2.278 -0.102; H 3.039 -0.022 2.179; H 3.527 1.668 2.016; H 2.949 1.072 3.569; H 1.154 2.373 2.469; H 0.692 0.687 2.649; H 1.415 2.194 -1.142; H 2.825 2.197 -0.085; H 1.473 3.287 0.248"}}, {"species": "GaH(NEtMe)", "name": "(ethylmethylamido)hydridogallium", "formula": "C3H9GaN", "spin": "doublet", "⟨S²⟩_in_ωB97M-V": 0.753, "starts_relaxed": {"by the learned potential": 32, "by DFT, until clearly higher": 3}, "in_PBE0-D3(BJ)": {"bonds_to_the_centre": [{"ligand": "H", "count": 1, "distances_Å": {"Ga–H": 1.586}, "bond_order": 0.93, "relaxed_force_constant_N_per_m": 184, "ligand's_intrinsic_charge_e": -0.14}, {"ligand": "NEtMe", "count": 1, "distances_Å": {"Ga–N": 1.832}, "bond_order": 1.09, "relaxed_force_constant_N_per_m": 331, "ligand's_intrinsic_charge_e": -0.24}], "angles_degrees": {"H–Ga–N": [113]}, "centre's_charge_e": {"intrinsic": 0.38, "Bader": 0.87}, "centre's_intrinsic_spin_population": 0.82, "dipole_moment_D": 1.04, "highest_filled_level_eV": -5.49, "orbital_gap_eV": 3.23, "zero_point_energy_kJ_per_mol": 304.0, "entropy_at_298_K_J_per_mol_K": 361, "strongest_harmonic_infrared_bands_[cm⁻¹,km/mol]": [[1194, 55], [1276, 54], [1778, 220], [2962, 65], [2977, 181]], "atoms_Å": "Ga 0.000 0.000 0.000; H 1.480 -0.111 -0.561; C -2.595 -0.090 1.787; C -1.374 -0.593 2.523; N -0.169 -0.569 1.733; C 0.980 -1.055 2.458; H -2.800 -0.697 0.902; H -3.472 -0.131 2.434; H -2.463 0.945 1.463; H -1.227 0.008 3.434; H -1.560 -1.621 2.874; H 1.874 -1.025 1.832; H 1.176 -0.450 3.354; H 0.837 -2.093 2.790"}}, {"species": "H", "name": "hydrogen atom", "formula": "H", "smiles": "[H]", "spin": "doublet", "⟨S²⟩_in_ωB97M-V": 0.75}], "run_times": ["search over shapes, conformers and spins, with the learned potential OrbMol-v2, 2 runs (14 to 15 atoms): 53 to 75 s each on 4 vCPUs (AMD EPYC).", "PBE0-D3(BJ) relaxations and vibrations, in the DFT code, 3 runs (1 to 15 atoms): 4 to 286 s each on 4 vCPUs (AMD EPYC, Intel Xeon).", "single points in four functionals, with PBE0's charges and bond orders, in the DFT code, 3 runs (1 to 15 atoms): 7 to 132 s each on 4 vCPUs (AMD EPYC, Intel Xeon).", "CCSD(T) in a triple-zeta basis, and MP2 in a quadruple-zeta one, in the DFT code, 2 runs (14 to 15 atoms): 62 to 328 s each on 16 vCPUs (AMD EPYC).", "CCSD(T) in a triple-zeta basis, and MP2 in a quadruple-zeta one, in the DFT code (1 atoms): 2 s on 4 vCPUs (AMD EPYC).", "PBE0-D3(BJ) single points of the two unrelaxed fragments, in the DFT code (14 atoms): 9 s on 4 vCPUs (AMD EPYC)."]}